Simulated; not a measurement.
{"formula": "CsRb2NpO5", "space_group": "Immm", "property": "band gap", "method": {"name": "HSE06, without phonons or spin–orbit coupling, but for the values that name the coupling", "program": "dft", "known_error": "In our three tests on gaps that end in an empty f level, HSE06 without spin–orbit coupling lay 0 to 1.1 eV above the measured optical gap."}, "notes": ["The change that spin–orbit coupling makes to the gap is from HSE06 made self-consistent with it.", "Coordinates of k are in the reciprocal axes of the conventional cell."], "structure": {"cell": {"a": 4.378, "b": 6.641, "c": 12.747}, "sites": [["Cs", "2a", 0, 0, 0], ["Rb", "4j", 0.5, 0, 0.2723], ["Np", "2c", 0.5, 0.5, 0], ["O", "2d", 0.5, 0, 0.5], ["O", "8l", 0, 0.2049, 0.3907]], "relaxed_in": "r²SCAN", "starting_structure": "a calculated one from the Alexandria database"}, "values": {"band_gap_eV": 3.09, "gap_type": "indirect", "valence_top_at": "zone-boundary point k = (0, 0, 1)", "conduction_bottom_at": "zone-boundary point k = (0.5, 0, 0.5)", "least_direct_gap_eV": 3.13, "least_direct_gap_at": "zone-boundary point k = (0, 0, 1)", "band_gap_with_spin_orbit_eV": 2.55, "least_direct_gap_with_spin_orbit_eV": 2.7}, "ground_state": {"method": "r²SCAN", "program": "dft", "energy_above_hull_meV_per_atom": 0, "band_gap_eV": 1.32, "band_gap_with_spin_orbit_eV": 0.9, "magnetic_order": "none"}, "run_times": {"this_property": ["HSE06 single point (9 atoms, 96 k-points): 73 s on 16 vCPUs (Intel Xeon).", "HSE06 single point with band energies (9 atoms, 32 k-points, bands at 1 k-point): 21 s on 16 vCPUs (Intel Xeon).", "HSE06+SOC single point with band energies (9 atoms, 32 k-points, bands at 1 k-point): 3.2 min on 16 vCPUs (Intel Xeon).", "Together these used 76 vCPU-minutes."]}}